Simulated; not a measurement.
{"formula": "ErTmAg2Te4", "space_group": "Cmm2", "property": "effective masses", "method": {"name": "r²SCAN+rVV10 without spin–orbit coupling or phonons, as the bare bands' conductivity masses, averaged over each edge's carriers at 300 K", "program": "Our DFT code and BoltzTraP2 26.3.1", "known_error": "We have no test with 4f electrons in the core, and in our tests against HSE06 with spin–orbit coupling, r²SCAN's mean masses were 8% off for the electrons of 12 semiconductors and 13% off for the holes of nine, which were mostly too light."}, "notes": ["A carrier's mass is the harmonic mean over directions.", "The distance to the next band is the least at one k-point, among the states within 0.1 eV of the edge.", "Spin–orbit coupling on its heavy atoms can change the masses markedly.", "Real 4f levels, which are left out, can lie within the gap, and then take the place of a band edge.", "Coordinates of k are in the reciprocal axes of the conventional cell.", "The remaining notes are on the crystal's structure and ground state.", "Er and Tm are calculated as trivalent, with their 4f electrons held in the core, so those moments and levels are left out. Their PAW files are pslibrary's, regenerated with an added f projector that was set by agreement with VASP.", "Tm's empty 4f level may really lie below the conduction band, and narrow the gap.", "r²SCAN+rVV10 puts Cu's and Ag's filled d levels too high, so such a compound's gap is typically 0.6 to 1.1 eV too narrow, and can close.", "The ground state's values with spin–orbit coupling are our DFT code's without it, plus the changes that VASP finds in r²SCAN, since our DFT code can't add it with our PAW files that hold 4f electrons in the core."], "structure": {"cell": {"a": 9.969, "b": 9.969, "c": 4.579}, "sites": [["Ag", "4c", 0.25, 0.25, 0], ["Er", "2a", 0, 0, 0.1962], ["Tm", "2b", 0, 0.5, 0.8023], ["Te", "4d", 0.2982, 0, 0.2899], ["Te", "4e", 0, 0.2031, 0.7087]], "relaxed_in": "r²SCAN+rVV10", "starting_structure": "a calculated one from the Open Quantum Materials Database"}, "values": {"electron_mass_mₑ": 0.52, "electron_masses_by_direction_mₑ": {"along c": 0.28, "along b": 0.76, "along a": 1.1}, "electron_density_of_states_mass_mₑ": 0.83, "effective_density_of_conduction_states_at_300_K_per_cm3": 1.9e+19, "conduction_bottom_at": "near k = (0, 0, 0.06)", "distance_to_the_next_conduction_band_eV": 0.05, "hole_mass_mₑ": 0.42, "hole_masses_by_direction_mₑ": {"along c": 0.35, "along b": 0.47, "along a": 0.47}, "hole_density_of_states_mass_mₑ": 0.41, "effective_density_of_valence_states_at_300_K_per_cm3": 6.7e+18, "valence_top_at": "Γ", "distance_to_the_next_valence_band_eV": 0.16}, "ground_state": {"method": "r²SCAN+rVV10", "program": "our DFT code", "energy_above_hull_meV_per_atom": 0, "magnetic_order_without_4f_moments": "none"}, "run_times": {"this_property": ["Our DFT code, r²SCAN+rVV10 single point with band energies (8 atoms, 48 k-points, bands at 47 k-points): 30 s on 4 vCPUs (Intel Xeon).", "Our DFT code, r²SCAN+rVV10 single point with band energies, 5 runs (8 atoms, 48 k-points): from 14 s (bands at 243 k-points) to 38 s (bands at 320 k-points) on 16 vCPUs (Intel Xeon), summing to 1.9 min.", "BoltzTraP2, band interpolation and Boltzmann transport (8 atoms, 5 bands, 732 irreducible k-points): 25 s on 4 vCPUs (AMD EPYC).", "Together these used 34 vCPU-minutes."]}}